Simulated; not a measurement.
{"fragment": "F", "formula": "F", "covered_by": "Cl*, 8 in the cell, or 5.2 a nm²", "face": "NbSi₂(10-12)", "about": "Part of a network of reactions for the thermal atomic layer deposition of NbSi2 on itself. The slab was cut from the crystal at rev-vdW-DF2's lattice (a = 4.810, c = 6.607 Å), and is 7.6 Å thick, with its lowest 52% of atoms held and Si outermost. In rev-vdW-DF2 it had the lowest surface energy, by only 1 to 3%, of 24 endings of 6 low-index faces that aren't polar, each in its smallest cell, at chemical potentials midway between those of the film's equilibria with its two neighbouring solids. In rev-vdW-DF2's tests of this slab with Cl, CO and an adatom, a finer k-mesh than the energies' moved an energy of adsorption by up to 0.006 eV (0.5%), a wider cell (where the site was the same) by 0.01 eV (1.0%), and more held layers by 0.03 eV (2.5%), where the percentages are of those energies' mean size.", "method": "Plane-wave PAW DFT in our DFT code. rev-vdW-DF2 made the structures and vibrations, from starts that learned potentials proposed, and r²SCAN+rVV10, optB88-vdW and RPBE are single points on those structures. optB88-vdW is close kin to rev-vdW-DF2, so their agreement shows little. RPBE has no dispersion, so it binds large fragments too weakly, to the slab and to each other. A star marks what is adsorbed. Energies are electronic, with no zero-point energy unless they say so. PET-MAD ran with D3 dispersion. The slab is Nb27Si60, with its lowest 45 atoms held, in a cell of 1.53 nm² by 22.5 Å, with a dipole correction. Its k-mesh is 2×2 shifted for structures and 3×3 shifted for energies, which are extrapolated from a Gaussian smearing of 0.2 eV. Each energy had a search for lower electronic states. rev-vdW-DF2's also tested for a magnet, and the other methods have spin only where it found one. In a bond or a structure the slab's atoms are marked (s) and the layer's (l), and z is from the slab's highest atom under the layer alone. Atoms count as bonded within 1.22 times the sum of their covalent radii plus 0.1 Å, and hollows of different stacking aren't told apart. Wavenumbers are with the slab held still, so by the reduced mass the stretch of a bond to one of its atoms is too low, by up to about half where that atom is much the lighter. The layer is held still too, so the stretch of a heavy atom's bond to one of its light atoms can be several times too low. The layer's copies are spectators, and whatever the equation names is added to them. Every structure has that same count, which stay whole on the slab but are arranged anew, and its energy is taken against the layer alone, as its own search arranged it, which needn't be the lowest way. What is added can squeeze the spectators into the rest of a small cell, which can cost more than on a wide face at this coverage. Only a metal atom that is added, bare or in a complex, may bond to spectators, and not if one of its ligands is their like. Any other bond to one counts as another species, and so as another step. Whether such a layer would form, or last at a process's temperature, isn't tested here.", "the_layer_alone_in_rev-vdW-DF2": {"copies_by_their_bonds": {"Cl to 1 Nb and 1 Si": 6, "Cl to 1 Si": 2}}, "known_errors": ["Against 9 binding energies of H, O and small molecules on Ru, Rh and Ir, derived from measurements, the mean absolute error was 0.33 eV (29% of the mean size) in rev-vdW-DF2, 0.49 (43%) in r²SCAN+rVV10, 0.33 (29%) in optB88-vdW and 0.29 (25%) in RPBE. In rev-vdW-DF2, all of them were too strong. RPBE's error is mostly that of NH₃ and two alkanes, which it binds too weakly or not at all. In rev-vdW-DF2, 7 differences between them of over 0.2 eV (0.61 on average) were 25% off, and 100% had the right sign. So rev-vdW-DF2 missed our pass mark (0.2 eV and 25%, with differences under 50% off and 85% right in sign). Trends between faces are barely tested. No measured case had a halogen, a precursor or a large ligand, or was on Mo or a compound.", "That check is of clean faces. Among spectators only two values were checked, water's binding among O on Ru and CO's barrier to burning among O on Rh (with 0.44 of a layer, against the measured 0.5), and the mean absolute error was 0.18 eV (20% of the mean size) in rev-vdW-DF2, 0.33 (37%) in r²SCAN+rVV10, 0.18 (21%) in optB88-vdW and 0.27 (30%) in RPBE. These are too few for a pass.", "A lower arrangement may exist. A fragment that is no step's reactant has seldom had such a start.", "Of 161 random states and tops on covered faces, a search twice as long from another seed found one lower by over 0.1 eV for 29 (18%), by 1.12 eV at most, and only a higher one for 25. It found one for 1 of the 2 that had none.", "In 14 random cases with no spin in the narrower cells, VASP's r²SCAN+rVV10 gave the saddles' heights over their two ends within 0.008 eV of this program's on average (1.0% of their mean size), and 0.04 eV at worst."], "search": "The learned potential PET-MAD relaxed 118 starts, and then 64 changes to the lowest. Another learned potential relaxed the lowest again. DFT relaxed 4 of the proposed structures.", "reaction": "F(g) → F*", "its_energy_eV": {"covered": {"rev-vdW-DF2": -5.26, "r²SCAN+rVV10": -5.13, "optB88-vdW": -5.27, "RPBE": -4.87, "range": "0.40 eV, 8% of their mean size (0.14 eV without RPBE)", "signs": "agree"}, "clean": {"rev-vdW-DF2": -5.16, "r²SCAN+rVV10": -5.08, "optB88-vdW": -5.13, "RPBE": -4.64}}, "rise_from_the_clean_face_eV": {"rev-vdW-DF2": -0.1, "r²SCAN+rVV10": -0.05, "optB88-vdW": -0.13, "RPBE": -0.23, "range": "0.18 eV, 141% of their mean size (0.08 eV without RPBE)", "signs": "agree"}, "in_rev-vdW-DF2": {"bonded": "F to 1 Si", "bonded_on_the_clean_face": "F to 1 Nb and 1 Si", "bonds_to_the_slab_Å": {"F1–Si(s)": [1.63]}, "bader_charge_e": -0.86, "work_function_eV": {"the_layer_alone": 5.1, "with_it": 5.28}, "to_the_nearest_spectators_Å": ["F1–Cl(l) 3.73", "F1–Cl(l) 4.43", "F1–Cl(l) 4.68"], "structure_Å": "F1 0.00 0.00 1.57; Si(s) -0.25 0.36 0.00; Cl(l) -3.44 1.45 1.42; Cl(l) 4.29 -0.96 1.02; Cl(l) 1.06 -4.53 1.02"}, "run_times": ["a search for a fragment's layers with the learned potential PET-MAD (107 atoms): 3,596 s on 16 vCPUs (AMD EPYC).", "anneals by molecular dynamics, and relaxations with a learned potential, and not DFT (95 atoms): 55 s on one shared H100.", "relaxations with a learned potential, and not DFT, 2 runs (95 to 96 atoms): 1 to 2 s each on one shared H100.", "rev-vdW-DF2 relaxation of a slab in our DFT code, 9 runs (95 to 96 atoms): 61 to 256 s each on 16 vCPUs (AMD EPYC, Intel Xeon).", "rev-vdW-DF2 single point on a slab in our DFT code, with a search for lower electronic states, 3 runs (95 to 96 atoms): 22 to 244 s each on 16 vCPUs (AMD EPYC).", "a search for a fragment's poses with the learned potential PET-MAD (88 atoms): 56 s on 16 vCPUs (AMD EPYC).", "a search for a fragment's poses among spectators with the learned potential PET-MAD (96 atoms): 392 s on 16 vCPUs (AMD EPYC).", "r²SCAN+rVV10 single point on a slab in our DFT code, with a search for lower electronic states, 2 runs (95 to 96 atoms): 143 to 241 s each on 16 vCPUs (AMD EPYC).", "optB88-vdW single point on a slab in our DFT code, with a search for lower electronic states, 2 runs (95 to 96 atoms): 51 to 60 s each on 16 vCPUs (AMD EPYC).", "RPBE single point on a slab in our DFT code, with a search for lower electronic states, 2 runs (95 to 96 atoms): 30 to 48 s each on 16 vCPUs (AMD EPYC).", "rev-vdW-DF2 force constants of an adsorbate by finite differences in our DFT code (96 atoms): 82 s on 16 vCPUs (AMD EPYC)."]}